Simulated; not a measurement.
{"title": "HF breaking the Ge–Ge back bond of (*Ge)(*Si)GeF₂, with H₂O as the proton's relay, on Si₀.₅Ge₀.₅(100)-(2×1), with one H on each dimer atom (after 1 HF), at site 5", "sort": "cleavage of a back bond", "process": "chemical etching, by neutral molecules or atoms in a vacuum, with no ions, light or solvent", "equation": "(*Ge)(*Si)GeF₂ + HF(g) + H₂O(g) → (*Si)GeF₃ + *GeH + H₂O(g)", "notation": "A star marks an atom that is bound to the rest of the solid, a dot a dangling bond, and (g) one molecule or atom in the gas.", "surface": "Si₀.₅Ge₀.₅(100)-(2×1), with one H on each dimer atom. On the reacting Ge atom, F took the place of H. The surface had already been through (*Ge)(*Si)(*SiH)GeF + HF(g) → (*Ge)(*Si)GeF₂ + *SiH₂. Each earlier step gave the lowest such product that a search found, whatever its barrier.", "molecules": ["HF, hydrogen fluoride", "H₂O, water"], "series": [{"series": "A molecule breaks one of a surface atom's bonds (the etchant: HF; the surface: Si₀.₅Ge₀.₅(100)-(2×1), with one H on each dimer atom; the site: 5; the bond: to *Ge (a back bond); the atom's end groups: F₂; the atom's bonds to the solid: 2; the earlier steps: 1 × HF)", "what_changes": "the proton's relay", "here": "H₂O"}, {"series": "A molecule breaks one of a surface atom's bonds (the etchant: HF; the proton's relay: H₂O; the surface: Si₀.₅Ge₀.₅(100)-(2×1), with one H on each dimer atom; the site: 5; the atom's end groups: F₂; the atom's bonds to the solid: 2; the earlier steps: 1 × HF; the kind of bond: one to the solid)", "what_changes": "the bond", "here": "to *Ge (a back bond)"}, {"series": "A molecule breaks one of a surface atom's bonds (the etchant: HF; the proton's relay: H₂O; the atom's end groups: F₂; the atom's bonds to the solid: 2; the earlier steps: 1 × HF; the kind of bond: one to the solid)", "what_changes": "the surface and its site, and where an atom has unlike bonds the one that breaks", "here": "Si₀.₅Ge₀.₅(100)-(2×1), with one H on each dimer atom; site 5; (*Ge)(*Si)GeF₂; bond to *Ge (a back bond)"}, {"series": "A molecule breaks one of a surface atom's bonds (the etchant: HF; the proton's relay: H₂O; the surface: Si₀.₅Ge₀.₅(100)-(2×1), with one H on each dimer atom; the site: 5; the atom's end groups at first: F; the kind of bond: one to the solid; the earlier steps' gas: HF)", "what_changes": "the number of earlier steps on that atom, and where an atom has unlike bonds the one that breaks", "here": "1, (*Ge)(*Si)GeF₂, bond to *Ge (a back bond)"}], "method": {"slab": "The slab was cut from the bulk crystal, with 7 atomic layers and an H-capped back. The lowest 2 layers and their H are held. For this record DFT relaxed all but the 32 held atoms of the slab's 82 (Ge₂₈Si₂₈H₂₄F₂), in a periodic cell of 11.07 by 11.07 Å at 90° (1.22 nm²) that is 27.5 Å high. The cell's sides and the held atoms' places were set beforehand, with our DFT code, another plane-wave PAW code.", "dft": "Plane-wave PAW DFT in VASP 6.6.1, with a cutoff of 500 eV, a 2×2 mesh of k-points shifted from Γ by 0.5 and 0.5 of a step, Gaussian smearing of 0.01 eV and a dipole correction. Each gas is one molecule in a box, at the same cutoff. The PAW datasets are VASP's F_GW_new, Ge_GW, Ge_d, H_GW, O_GW_new and Si, whose projectors are applied in real space on slabs. Of an element's two, the one with the d shell as valence is for its atoms in the bonds that the search named, those that leave, those bound to N, O or F before the step, and a gas's. Structures were converged on r²SCAN+rVV10's own forces, to 0.03 eV/Å unless a doubt says otherwise, by our optimiser, in which a learned potential only chooses the next point. Each energy is then a single point from a fresh start, with its total moment held at a whole number. Where a closed shell on a slab had orbitals that polarise easily, or a narrow gap, a start with opposed moments was tried too, and a triplet if that won, if the gap was narrow or, in r²SCAN+rVV10, if one atom had filled and empty levels close together. A molecule with a small gap was tried at other total moments. Other methods began from r²SCAN+rVV10's moments, and on a slab kept an open shell's total. The lowest state is given, and that search can miss a lower one. The values in HSE06-D3(BJ), rev-vdW-DF2 and RPBE are such single points on r²SCAN+rVV10's structures, and not those methods' own minima or saddles. RPBE has no dispersion term, so can put a state that dispersion binds, as it does a large adsorbed molecule, far too high. Short launches in RPBE start each run, seed its spins, and print the charges of r²SCAN+rVV10's orbitals, which they then hold still. Their energies and forces, of which VASP can warn, aren't used. HSE06's exact exchange is on VASP's coarser grid (PRECFOCK = Fast), which by an estimate puts about 1% of such cases off by 0.02 to 0.05 eV, or over 10% of a small value.", "search": "Paths were searched with the potential PET-MAD (PET-MAD-S 1.6, learned from r²SCAN without spin), with D3(BJ) added. From 1 choice of reacting atoms it relaxed 155 poses with the bonds half made, tried to climb from 5 of them to saddles, and drove the bonds from 16 other starts, and found 19 paths, repeats included. 6 of the lowest paths were then tried in DFT. The record gives one that runs downhill from the gas if there is one, and otherwise the lowest, preferring those without side reactions. Each saddle has a negative curvature in DFT, and was followed down on both sides. A lower path, or another reaction altogether, may exist. Any barrier between the gas and the path's start wasn't searched for in DFT. Beside those counts, a second search from 23 new starts, with another learned potential, offered DFT two further paths. The lowest product was also sought by a second search, from new starts.", "clusters": "A value “on a cluster” is the slab's in HSE06-D3(BJ), plus the named method's less HSE06-D3(BJ)'s on H15F3Ge4OSi2, which is cut from each structure around the reacting atoms, with H on its 11 cut bonds. A gas is its own cluster. Those runs are PySCF's, all-electron and scalar-relativistic (X2C), with density fitting and no counterpoise correction. The functionals are in x2c-TZVPPall with added diffuse functions, and the VV10 and rVV10 terms are evaluated on densities that were converged without them. Whatever the cluster leaves out, such as most of a molecule's binding by dispersion, stays the hybrid's. As a test of the cut, the change from r²SCAN+rVV10 to HSE06-D3(BJ) in the barrier differs by 0.00 eV between cluster and slab, or 0% of that value. In six steps of deposition, ωB97M-V's values on a cluster lay a mean 0.07 eV (6%) from its values on the whole slab in our DFT code, mostly binding more, and 0.19 eV (25%) for one adsorption.", "zero_point_terms": "They are harmonic, from the vibrations of 14 atoms at and around the reacting bonds, with all the others held. DFT's are from central differences of 0.03 Å, which soften the turning of an X–H, so that a free H₂'s or HF's reads up to about 200i cm⁻¹. "}, "known_errors": ["Where 17 saddles from the same search were set against experiments, mostly for small molecules on silicon and metals, r²SCAN+rVV10's energy from the gas was off by 0.38 eV on average (70% of their mean size), and too low in 16. Against seven measured activation energies of eliminations from silanes, halodisilanes and germanes in the gas, r²SCAN+rVV10 with zero-point terms was off by 0.18 eV on average (8%), and missed our mark on the changes between like reactions (0.28 eV off, or about 100% of their mean size). On those molecules ωB97M-V (7%) and CCSD(T) (5%) met our marks. The highest step of one atom's removal didn't predict the measured activation energies of eight whole etches of Si and SiO₂, and missed our mark. Three of those, all by halogens or their atoms, had a stage for which no path to a stable product was found, and the other five were off by 0.8 eV on average (about 80%). These checks, and any counts of repeated searches, are from calculations in our DFT code, another code. The quickest 26 of 28 steps that were searched afresh in both codes had the same sort of outcome, though in one a search found only a part of the path. Their r²SCAN+rVV10 barriers and other energies differed by a mean 0.018 eV (under 2%), and by at most 0.05 eV but for two reaction energies (0.13 and 0.28 eV), whose searches probably found different products. The other 2 weren't compared.", "In a random 44 steps with a whole barrier, a harder search from another seed moved that by a mean 0.04 eV (3%), and lowered no highest saddle by over 0.05 eV, but in two it found only a barrier 0.3 or 0.5 eV (5 or 48%) higher. Of eight with a partial or stray path, it lowered one by 1.05 eV (75% of those barriers' mean). Of 11 with no barrier, it gave a saddle in one. ", "Energies are electronic ones, extrapolated to no smearing, with no zero-point, thermal or entropy terms and no spin–orbit coupling. They hold for this slab and coverage, and the slab's size wasn't varied for this case.", "A surface that earlier steps prepared may not be in its lowest form. "], "doubts": ["The alloy is one random arrangement, with each layer half Ge and every dimer Si–Ge, whereas Ge gathers at a real face."], "reacting_bonds": {"mechanism_searched": "The reacting Ge atom gains F, and the Ge atom from which it parts gains H. The proton goes by way of H₂O, which takes it and gives up one of its own.", "site_and_mechanism": "by a relay", "bonds_to_form": ["Ge54–F83", "O85–H84", "Ge46–H86"], "bonds_to_break": ["F83–H84", "O85–H86", "Ge54–Ge46"]}, "outcome": "One saddle was found on the path.", "values": [{"quantity": "barrier", "definition": "The energy of the saddle less that of the path's start.", "eV": {"r²SCAN+rVV10": 1.73, "HSE06-D3(BJ)": 1.9, "rev-vdW-DF2": 1.72, "RPBE": 1.91, "ωB97M-V on a cluster": 1.97}, "agreement": "The slab's 3 methods with dispersion span 0.18 eV, or 10% of r²SCAN+rVV10's value.", "zero_point_term_to_add_eV": {"r²SCAN+rVV10": -0.1}}, {"quantity": "saddle's energy from the gas", "definition": "The energy of the saddle less that of the reactants apart. It's negative where the saddle lies below the gas's level.", "eV": {"r²SCAN+rVV10": 0.7, "HSE06-D3(BJ)": 1.03, "rev-vdW-DF2": 0.79, "RPBE": 1.59, "ωB97M-V on a cluster": 1.08}, "agreement": "The slab's 3 methods with dispersion agree on the sign, and span 0.33 eV, or 47% of r²SCAN+rVV10's value. RPBE, without dispersion, has the same sign as r²SCAN+rVV10.", "zero_point_term_to_add_eV": {"r²SCAN+rVV10": 0.07}}, {"quantity": "reverse barrier", "definition": "The energy of the saddle less that of the path's end.", "eV": {"r²SCAN+rVV10": 1.16, "HSE06-D3(BJ)": 1.23, "rev-vdW-DF2": 1.07, "RPBE": 1.22, "ωB97M-V on a cluster": 1.44}, "agreement": "The slab's 3 methods with dispersion span 0.16 eV, or 14% of r²SCAN+rVV10's value.", "zero_point_term_to_add_eV": {"r²SCAN+rVV10": -0.01}}, {"quantity": "adsorption energy", "definition": "The energy of the path's start less that of the reactants apart. It's negative where the gas binds, before it reacts. Only places near the reacting sites were searched.", "eV": {"r²SCAN+rVV10": -1.03, "HSE06-D3(BJ)": -0.87, "rev-vdW-DF2": -0.93, "RPBE": -0.33, "ωB97M-V on a cluster": -0.89}, "agreement": "The slab's 3 methods with dispersion agree on the sign, and span 0.16 eV, or 16% of r²SCAN+rVV10's value. RPBE, without dispersion, has the same sign as r²SCAN+rVV10.", "zero_point_term_to_add_eV": {"r²SCAN+rVV10": 0.18}}, {"quantity": "reaction energy", "definition": "The energy of the products apart less that of the reactants apart. It's negative where the step releases energy. The surface after was relaxed from this path's end, and may not be in its lowest form.", "eV": {"r²SCAN+rVV10": -0.07, "HSE06-D3(BJ)": 0.13, "rev-vdW-DF2": 0.07, "RPBE": 0.39, "ωB97M-V on a cluster": -0.02}, "agreement": "The slab's 3 methods with dispersion disagree on the sign, and span 0.20 eV. RPBE, without dispersion, has the opposite sign to r²SCAN+rVV10.", "zero_point_term_to_add_eV": {"r²SCAN+rVV10": 0.01}}, {"quantity": "reaction energy before anything leaves", "definition": "The energy of the path's end less that of the reactants apart.", "eV": {"r²SCAN+rVV10": -0.46, "HSE06-D3(BJ)": -0.2, "rev-vdW-DF2": -0.29, "RPBE": 0.36, "ωB97M-V on a cluster": -0.36}, "agreement": "The slab's 3 methods with dispersion agree on the sign, and span 0.26 eV, or 57% of r²SCAN+rVV10's value. RPBE, without dispersion, has the opposite sign to r²SCAN+rVV10.", "zero_point_term_to_add_eV": {"r²SCAN+rVV10": 0.08}}, {"quantity": "desorption energy of what leaves", "definition": "The energy of the products apart less that of the path's end. It includes the surface's relaxation afterwards, and no barrier to it was searched for.", "eV": {"r²SCAN+rVV10": 0.39, "HSE06-D3(BJ)": 0.33, "rev-vdW-DF2": 0.35, "RPBE": 0.03, "ωB97M-V on a cluster": 0.34}, "agreement": "The slab's 3 methods with dispersion agree on the sign, and span 0.06 eV, or 15% of r²SCAN+rVV10's value.", "zero_point_term_to_add_eV": {"r²SCAN+rVV10": -0.07}}], "rate_constants": {"about": "log₁₀ of rates in s⁻¹ over one saddle at one site, by harmonic transition-state theory. Each takes its method's energies, and r²SCAN+rVV10's quantum vibrations of the atoms that the zero-point terms cover, with those under 50 cm⁻¹ raised to that. The spread is that of the methods with dispersion. It isn't the whole error, since tunnelling, other paths, anharmonic motion and the other atoms' entropy are left out. None is given where a barrier is too low for the theory, or from a molecule that the method binds by under 3kT. They haven't been checked against measurements, and aren't rates of growth or etching.", "tables": [{"of": "From the path's start over the saddle. The molecule can desorb instead, so this doesn't rank gases by how readily they react.", "rates": [{"celsius": 25, "log10_per_second": {"r²SCAN+rVV10": -15.5, "HSE06-D3(BJ)": -18.4, "rev-vdW-DF2": -15.3, "RPBE": -18.6, "ωB97M-V on a cluster": -19.6}, "spread_in_decades": 4.3}, {"celsius": 250, "log10_per_second": {"r²SCAN+rVV10": -3.8, "HSE06-D3(BJ)": -5.4, "rev-vdW-DF2": -3.7, "RPBE": -5.5, "ωB97M-V on a cluster": -6.1}, "spread_in_decades": 2.4}, {"celsius": 600, "log10_per_second": {"r²SCAN+rVV10": 2.4, "HSE06-D3(BJ)": 1.4, "rev-vdW-DF2": 2.5, "RPBE": null, "ωB97M-V on a cluster": 1.1}, "spread_in_decades": 1.4}]}, {"of": "Backwards from the path's end over the saddle. The molecule can desorb instead, so this doesn't rank gases by how readily they react.", "rates": [{"celsius": 25, "log10_per_second": {"r²SCAN+rVV10": -7.6, "HSE06-D3(BJ)": -8.7, "rev-vdW-DF2": -6.1, "RPBE": null, "ωB97M-V on a cluster": -12.3}, "spread_in_decades": 6.2}, {"celsius": 250, "log10_per_second": {"r²SCAN+rVV10": 0.6, "HSE06-D3(BJ)": 0.0, "rev-vdW-DF2": 1.5, "RPBE": null, "ωB97M-V on a cluster": -2.1}, "spread_in_decades": 3.6}, {"celsius": 600, "log10_per_second": {"r²SCAN+rVV10": 4.9, "HSE06-D3(BJ)": 4.5, "rev-vdW-DF2": 5.4, "RPBE": null, "ωB97M-V on a cluster": 3.3}, "spread_in_decades": 2.1}]}]}, "notes": ["A separate search over sites and conformers found no product of this equation alone that lies more than 0.05 eV below this path's."], "states": {"about": "All of these are r²SCAN+rVV10's, unless a key names another method. An atom's number is its place in the cell, and a bonded neighbour is any atom within about 1.3 times the sum of the covalent radii, which at a saddle can be a mere contact. Energies count from the surface before the step, with any arriving gas far away. An imaginary wavenumber is from DFT's curvature along a direction that the optimiser's model gave, so its size is roughly a lower limit. Stiff vibrations are the harmonic ones above 1300 cm⁻¹, of the atoms around the reacting bonds alone. A slab's gap and edges are those of the whole thin slab at its k-points, surface states and underside included, so they aren't the material's own. Those points omit Γ, so they can overstate even the slab's gap, and serve only to compare states. Where a molecule has no bound empty level, its LUMO is a state of its box. The dipole is the whole cell's, and is positive where its positive end is on top. Bader's charges are left out where their basins were doubtful, and on a slab with covalent bonds between like atoms, where their signs can mislead. Hirshfeld's are on another scale, and are usually several times smaller. ", "in_order": [{"state": "the surface before the step", "is": "a minimum", "lengths_Å": {"Ge54–Ge46": 2.42}, "stiff_vibrations_per_cm": [2176], "bonded_neighbours_Å": {"Ge46": "Si53 2.38, Ge54 2.42, Ge38 2.44, Ge33 2.45", "Ge54": "F81 1.75, F80 1.77, Si43 2.39, Ge46 2.42"}, "hirshfeld_charges_e": {"Ge46": -0.01, "Ge54": 0.33}, "gap_eV": {"r²SCAN+rVV10": 1.73, "HSE06-D3(BJ)": 2.13}, "band_edges_from_the_vacuum_eV": {"r²SCAN+rVV10": {"highest_filled": -5.43, "lowest_empty": -3.69}, "HSE06-D3(BJ)": {"highest_filled": -5.65, "lowest_empty": -3.52}}, "dipole_e_Å": -0.26}, {"state": "the first arriving gas", "is": "a molecule of HF", "lengths_Å": {"F83–H84": 0.92}, "stiff_vibrations_per_cm": [4055], "bonded_neighbours_Å": {"F83": "H84 0.92", "H84": "F83 0.92"}, "hirshfeld_charges_e": {"F83": -0.22, "H84": 0.22}, "homo_lumo_gap_eV": {"r²SCAN+rVV10": 9.72, "HSE06-D3(BJ)": 10.73}}, {"state": "the second arriving gas", "is": "a molecule of H₂O", "lengths_Å": {"O85–H86": 0.96}, "stiff_vibrations_per_cm": [1629, 3778, 3882], "bonded_neighbours_Å": {"O85": "H86 0.96, H87 0.96", "H86": "O85 0.96"}, "hirshfeld_charges_e": {"O85": -0.31, "H86": 0.15}, "homo_lumo_gap_eV": {"r²SCAN+rVV10": 7.19, "HSE06-D3(BJ)": 7.95}}, {"state": "the path's start", "is": "a minimum", "energy_eV": -1.03, "lengths_Å": {"Ge54–F83": 3.51, "O85–H84": 1.52, "Ge46–H86": 4.89, "F83–H84": 0.98, "O85–H86": 0.96, "Ge54–Ge46": 2.43}, "stiff_vibrations_per_cm": [1645, 2185, 2961, 3564, 3820], "bonded_neighbours_Å": {"Ge46": "Si53 2.37, Ge54 2.43, Ge38 2.44, Ge33 2.46", "Ge54": "F80 1.77, F81 1.79, Si43 2.38, Ge46 2.43", "F83": "H84 0.98", "H84": "F83 0.98", "O85": "H86 0.96, H87 0.98", "H86": "O85 0.96"}, "hirshfeld_charges_e": {"Ge46": 0.0, "Ge54": 0.33, "F83": -0.21, "H84": 0.12, "O85": -0.21, "H86": 0.18}, "gap_eV": {"r²SCAN+rVV10": 1.73, "HSE06-D3(BJ)": 2.13}, "dipole_e_Å": 0.08}, {"state": "the saddle", "is": "a saddle", "energy_eV": 0.7, "lengths_Å": {"Ge54–F83": 1.76, "O85–H84": 0.97, "Ge46–H86": 1.94, "F83–H84": 2.66, "O85–H86": 1.17, "Ge54–Ge46": 3.28}, "angles_deg": {"H84–F83–Ge54": 104, "Ge46–Ge54–F83": 68, "F83–H84–O85": 93, "H86–O85–H84": 103, "O85–H86–Ge46": 168, "Ge54–Ge46–H86": 58}, "imaginary_wavenumber_per_cm": 337, "stiff_vibrations_per_cm": [1457, 1600, 2092, 3004, 3705], "bonded_neighbours_Å": {"Ge46": "H86 1.94, Si53 2.40, Ge38 2.44, Ge33 2.48", "Ge54": "F80 1.76, F83 1.76, F81 1.81, Si43 2.40", "F83": "Ge54 1.76", "H84": "O85 0.97", "O85": "H84 0.97, H87 1.01, H86 1.17", "H86": "O85 1.17, Ge46 1.94"}, "hirshfeld_charges_e": {"Ge46": -0.08, "Ge54": 0.44, "F83": -0.22, "H84": 0.2, "O85": -0.11, "H86": 0.06}, "gap_eV": {"r²SCAN+rVV10": 1.47, "HSE06-D3(BJ)": 1.87}, "dipole_e_Å": 0.11}, {"state": "the path's end", "is": "a minimum", "energy_eV": -0.46, "lengths_Å": {"Ge54–F83": 1.75, "O85–H84": 0.96, "Ge46–H86": 1.55, "F83–H84": 4.38, "O85–H86": 3.18, "Ge54–Ge46": 3.58}, "stiff_vibrations_per_cm": [1639, 1992, 2187, 3674, 3830], "bonded_neighbours_Å": {"Ge46": "H86 1.55, Si53 2.37, Ge38 2.41, Ge33 2.45", "Ge54": "F80 1.75, F83 1.75, F81 1.75, Si43 2.40", "F83": "Ge54 1.75", "H84": "O85 0.96", "O85": "H84 0.96, H87 0.97", "H86": "Ge46 1.55"}, "hirshfeld_charges_e": {"Ge46": 0.05, "Ge54": 0.47, "F83": -0.2, "H84": 0.16, "O85": -0.27, "H86": -0.08}, "gap_eV": {"r²SCAN+rVV10": 1.8, "HSE06-D3(BJ)": 2.22}, "dipole_e_Å": -0.17}, {"state": "the surface after the step", "is": "a minimum", "lengths_Å": {"Ge54–F83": 1.75, "Ge46–H86": 1.54, "Ge54–Ge46": 3.59}, "stiff_vibrations_per_cm": [2009, 2179], "bonded_neighbours_Å": {"Ge46": "H86 1.54, Si53 2.36, Ge38 2.41, Ge33 2.45", "Ge54": "F81 1.73, F80 1.75, F83 1.75, Si43 2.39", "F83": "Ge54 1.75", "H86": "Ge46 1.54"}, "hirshfeld_charges_e": {"Ge46": 0.05, "Ge54": 0.48, "F83": -0.2, "H86": -0.08}, "gap_eV": {"r²SCAN+rVV10": 1.81, "HSE06-D3(BJ)": 2.22}, "band_edges_from_the_vacuum_eV": {"r²SCAN+rVV10": {"highest_filled": -5.65, "lowest_empty": -3.84}, "HSE06-D3(BJ)": {"highest_filled": -5.89, "lowest_empty": -3.67}}, "dipole_e_Å": -0.38}, {"state": "the leaving gas", "is": "a molecule of H₂O", "lengths_Å": {"O85–H84": 0.96}, "stiff_vibrations_per_cm": [1637, 3782, 3885], "bonded_neighbours_Å": {"H84": "O85 0.96", "O85": "H87 0.96, H84 0.96"}, "hirshfeld_charges_e": {"H84": 0.15, "O85": -0.31}, "homo_lumo_gap_eV": {"r²SCAN+rVV10": 7.2, "HSE06-D3(BJ)": 7.96}}]}, "structures": {"about": "Positions in Å of the reacting groups and the atoms that hold them, with the vacuum along +z. The minima and saddles are r²SCAN+rVV10's. The slab is periodic in its plane, so two bonded atoms may be printed a cell apart.", "the path's start": "Ge33 2.73 5.43 12.62; Ge38 0.02 8.37 12.43; Si43 4.18 9.82 13.79; Ge46 1.24 6.88 13.94; Si53 -0.60 6.05 15.19; Ge54 2.91 8.24 15.06; F80 4.17 7.15 15.65; F81 2.44 8.79 16.70; F83 2.29 5.00 16.24; H84 2.47 5.56 17.02; O85 2.66 6.51 18.19; H86 1.90 6.52 18.78; H87 2.69 7.41 17.80", "the saddle": "Ge33 2.68 5.55 12.69; Ge38 0.02 8.34 12.46; Si43 4.27 9.82 13.75; Ge46 1.36 7.12 14.09; Si53 -0.55 6.02 15.03; Ge54 3.93 8.41 15.66; F80 5.56 8.40 16.31; F81 3.13 9.24 17.05; F83 3.56 6.78 16.20; H84 1.22 7.01 17.45; O85 1.05 7.89 17.07; H86 1.25 7.72 15.93; H87 1.84 8.48 17.30", "the path's end": "Ge33 2.74 5.49 12.63; Ge38 -0.05 8.35 12.39; Si43 4.26 9.82 13.83; Ge46 1.21 6.94 13.89; Si53 -0.56 6.05 15.18; Ge54 3.88 8.43 15.74; F80 5.46 8.43 16.51; F81 2.87 8.95 17.08; F83 3.62 6.70 15.79; H84 0.00 7.65 18.06; O85 0.14 8.23 17.30; H86 1.94 8.05 14.68; H87 1.08 8.47 17.34"}, "run_times": ["search for the lowest product with the learned potential PET-MAD and D3(BJ), 3 runs (82 to 87 atoms): 210 to 248 s each on 16 vCPUs (AMD EPYC, Intel Xeon).", "relaxations with the learned potential PET-MAD and D3(BJ) (82 atoms): 137 s on 8 vCPUs (AMD EPYC).", "search for the step's paths with the learned potential PET-MAD and D3(BJ) (87 atoms): 2,468 s on 16 vCPUs (AMD EPYC).", "starts for a second search with the learned potential PET-MAD and D3(BJ) (87 atoms): 247 s on 8 vCPUs (AMD EPYC).", "searches for saddles and their ends with a learned potential, and not DFT (87 atoms): 37 s on one shared H100.", "single points on a second search's paths with the learned potential PET-MAD and D3(BJ) (87 atoms): 84 s on 4 vCPUs (Intel Xeon).", "first guesses at the step's saddles with the learned potential PET-MAD and D3(BJ) (84 atoms): 214 s on 16 vCPUs (AMD EPYC).", "relaxations with a learned potential, and not DFT (84 atoms): 39 s on one shared H100.", "checks of the proposed structures with the learned potential PET-MAD and D3(BJ) (84 atoms): 29 s on 8 vCPUs (AMD EPYC).", "single points of a molecule or a capped cluster in HSE06-D3(BJ), ωB97M-V, r²SCAN+rVV10, in a triple-zeta basis, in PySCF, 5 runs (20 to 25 atoms): 193 to 298 s each on 16 vCPUs (AMD EPYC, Intel Xeon).", "single points of a molecule or a capped cluster in HSE06-D3(BJ), ωB97M-V, r²SCAN+rVV10, in a triple-zeta basis, in PySCF, 3 runs (2 to 3 atoms): 10 to 12 s each on 8 vCPUs (AMD EPYC)."]}